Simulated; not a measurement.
{"formula": "HfN", "space_group": "Fm-3m", "property": "dilute substitutional solute", "of": {"solute": "In"}, "method": {"name": "r²SCAN supercell, relaxed in a fixed cell and corrected for its strain", "program": "dft", "known_error": "In pure non-magnetic metals, plain r²SCAN missed 22 measured heats of solution by 0.13 eV on average and up to 0.5, 32 changes of volume by 0.6 Å³ and up to 3.8, with transition metals' the worst, and 18 bindings with a vacancy by 0.07 eV and up to 0.2, and all three heats at saturation were 0.3 to 0.7 eV too high; no compound was checked."}, "notes": ["One atom of In took the place of one of Hf or N in a supercell of 54 atoms that repeats every 9.6 Å, and the atoms were relaxed in the fixed cell. Each of two unlike sites was calculated.", "No site between the atoms was calculated. Each relaxation kept its starting symmetry, so a lower form with less would have been missed. Zero-point motion and the entropy of vibrations are left out.", "The values leave out spin–orbit coupling.", "The remaining notes are on the crystal's structure and ground state.", "A real form can lie above another if it is made at high pressure or temperature. DFT can also misrank two forms, as r²SCAN puts rutile above anatase, and hcp Co above bcc."], "caution": "The crystal's structure or ground state is in some doubt; see the notes after the results.", "structure": {"cell": {"a": 4.525}, "sites": [["Hf", "4a", 0, 0, 0], ["N", "4b", 0.5, 0.5, 0.5]], "relaxed_in": "r²SCAN", "starting_structure": "a measured one from the Crystallography Open Database"}, "values": {"replaces": "Hf", "heat_of_solution_from_its_element_eV": 3.86, "chemical_potential_of_the_replaced_atom_for_that_heat_from_its_element_eV": -1.16, "heat_of_solution_at_saturation_eV": 3.86, "change_of_volume_Å3_per_solute_atom": 2.6}, "ground_state": {"method": "r²SCAN", "program": "dft", "energy_above_hull_meV_per_atom": 39, "magnetic_order": "none"}, "notes_on_the_results": {"notes": ["Its heat of solution on Hf is 3.86 eV, counted from tetragonal In (space group I4/mmm). That is for the growth of the host that favours the solute most, with a chemical potential, counted from the element at 0 K, of −1.16 eV for Hf, in equilibrium with solid Hf₁₁N₁₂ from OQMD. It would be 7.87 eV on N, in the growth that favours each. So those differences aren't site preferences. In a growth in which the host is poorest in Hf, the In prefers the site of Hf to that of N by 4.64 eV. In a growth in which the host is poorest in N, the In prefers the site of Hf to that of N by 3.38 eV. None of the compounds of In that were calculated would form first in that growth, so the heat at saturation is the same. The higher that is, the less dissolves.", "Relaxing moves the nearest atoms: 6 N by under 0.01 Å on average. By the cell's stress and the host's bulk modulus, each atom of In would swell the crystal by 2.6 Å³, or 23% of a mean atom's volume. No moment was put on the solute.", "The remaining notes are on the crystal's structure and ground state.", "The crystal lies 39 meV per atom above another structure of this formula, one from OQMD in space group P6_3/mmc."]}, "run_times": {"this_property": ["Choice of a supercell: 3 s on 16 vCPUs (AMD EPYC).", "r²SCAN single point, 3 runs (2 atoms, 18×18×18 k-mesh): 5 to 7 s each on 4 vCPUs (AMD EPYC), summing to 17 s.", "r²SCAN single point, 2 runs (54 atoms, 6×6×6 k-mesh): 27 to 32 s each on 16 vCPUs (AMD EPYC).", "r²SCAN relaxation in a fixed cell, 4 runs (54 atoms, 3×3×3 k-mesh): from 15 s (4 steps) to 23 s (6 steps) on 16 vCPUs (AMD EPYC), summing to 75 s.", "Together these used 38 vCPU-minutes.", "Its runs, timed or not, include those on the perfect crystal, but not any shared ones behind its elements' energies and its competing phases."]}}